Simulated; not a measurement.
{"material": "monolayer ZrSe₃ on Cr(100)", "family": "contacts to monolayer semiconductors", "design": {"channel": "ZrSe3", "contact": "Cr", "face": "(100)"}, "system": "monolayer ZrSe₃ on Cr(100)", "channel": "ZrSe₃", "contact": "Cr", "contact_structure": "bcc", "contact_face": "(100)", "method": "One unstrained sheet on a slab of the contact, relaxed in r²SCAN+rVV10 by our DFT code, with 0.1 eV of Gaussian smearing, from a structure that the learned potential PET-MAD had chosen and relaxed. The free sheet's HSE06 band edges, with spin–orbit shifts from r²SCAN in VASP, are placed by the electrostatic potential at the sheet's innermost atoms. The values are the cells' weighted mean.", "check_against_measurements": {"summary": "Against published spectra of 18 monolayers on clean conductors (such as those of Bruix et al.), hole barriers were 0.20 eV off (root mean square, and 0.64 at worst), and the change from one channel to another 0.13 eV off, while three monolayer transistors' electron barriers (Xing et al. and Liu et al.) were 0.16 to 0.63 eV under the calculated ones. The change from one contact to another is much less sure: in those spectra it was 0.23 eV off, no better than predicting no change (0.20), and in devices, mostly of thicker flakes that were calculated as one sheet, it was 0.34 eV off against 0.42, a gain that rests on one laboratory's series, with only 5 of 14 large calculated changes measured at half their size or more. One more measured contact gave no result, as its relaxation didn't settle. A later comparison, with one spectrum each of MoSSe, WSSe, PtTe₂, phosphorene, arsenene and PbI₂ (such as that of Sakano et al.), was worse: their hole barriers were 0.38 eV off (0.73 for phosphorene), and a change of channel 0.41 eV, against 0.73 for predicting none. Beyond those, only the dichalcogenides of Mo and W, PtSe₂, InSe and GaSe were compared. The other properties, the metallic compounds and most of the other contacts weren't.", "properties": {"electron barrier": {"bar": "missed, with an error of 0.23 eV in a change of contact in spectra, against 0.20 for predicting no change, though it met the bar in devices and, over all the spectra, for a change of channel", "least_change_taken_as_resolved": "0.45 eV"}, "hole barrier": {"bar": "missed, with an error of 0.23 eV in a change of contact in spectra, against 0.20 for predicting no change, though it met the bar in devices and, over all the spectra, for a change of channel", "least_change_taken_as_resolved": "0.45 eV"}}, "failed": {"a barrier's change between two contacts, against spectra": "an error in a change of 0.23 eV, against a bar of 0.40 and 0.20 for predicting no change, though it beat that against devices"}}, "limits": "This is an ideal, clean and static contact to an undoped sheet, unlike a metal that is evaporated straight onto one. The free sheet's edges are moved rigidly, which leaves out the contact's screening of the gap and the mixing of their states. Barriers read from transistors can be far lower. Only pure Fe, Co and Ni have spin, and no charge density wave is looked for, though a contact's free top layer can relax into one. The sheet can shift one thin slab's work function by up to about 0.3 eV.", "caution": "Some of these results are doubtful; see the notes after them.", "definitions": "The electron barrier is the sheet's conduction edge less the Fermi level, and the hole barrier the Fermi level less its valence edge. The spacing is between the two facing planes of atoms. The work of separation parts the two without letting either relax.", "free_sheet": {"structure": "ZrSe₃ type", "lattice_A": [3.761, 5.448], "ionisation_energy_eV": 5.752, "electron_affinity_eV": 4.528}, "values": {"electron_barrier_eV": 0.047, "hole_barrier_eV": 1.177, "work_function_of_slab_underside_eV": 4.201, "vacuum_level_change_on_adding_sheet_eV": 0.861, "rigid_work_of_separation_J_per_m2": 5.192, "spacing_between_outer_planes_A": 1.748}, "cells": [{"contact_thickness": "6 planes", "contact_strains": [-0.0007, -0.035], "area_A2": 61.47, "weight": 0.5, "values": {"electron_barrier_eV": 0.057, "hole_barrier_eV": 1.167, "work_function_of_slab_underside_eV": 4.19, "vacuum_level_change_on_adding_sheet_eV": 0.875, "rigid_work_of_separation_J_per_m2": 5.198, "spacing_between_outer_planes_A": 1.748}, "largest_force_eV_per_A": 0.011, "structure_from_learned_potential": {"cell_A": [[0.0, 5.448, 0.0], [-11.283, 0.0, 0.0], [0.0, 0.0, 29.28]], "symbols": ["Zr", "Zr", "Se", "Se", "Se", "Se", "Se", "Se", "Zr", "Zr", "Se", "Se", "Se", "Se", "Se", "Se", "Zr", "Zr", "Se", "Se", "Se", "Se", "Se", "Se", "Cr", "Cr", "Cr", "Cr", "Cr", "Cr", "Cr", "Cr", "Cr", "Cr", "Cr", "Cr", "Cr", "Cr", "Cr", "Cr", "Cr", "Cr", "Cr", "Cr", "Cr", "Cr", "Cr", "Cr", "Cr", "Cr", "Cr", "Cr", "Cr", "Cr", "Cr", "Cr", "Cr", "Cr", "Cr", "Cr", "Cr", "Cr", "Cr", "Cr", "Cr", "Cr", "Cr", "Cr", "Cr", "Cr", "Cr", "Cr"], "positions_A": [[-12.328, 5.711, 20.649], [-10.496, 8.316, 17.622], [-14.355, 6.707, 15.857], [-10.427, 6.897, 22.223], [-12.398, 9.443, 15.717], [-10.424, 9.973, 22.214], [-12.312, 8.438, 19.601], [-10.506, 11.134, 18.564], [-8.577, 5.713, 20.563], [-6.654, 8.255, 17.66], [-10.178, 6.761, 15.411], [-6.723, 6.886, 22.224], [-8.536, 9.475, 16.157], [-6.725, 9.964, 22.212], [-8.592, 8.408, 19.537], [-6.643, 11.107, 18.59], [-4.811, 5.706, 20.66], [-2.939, 8.421, 17.726], [-6.854, 6.746, 15.387], [-2.924, 6.901, 22.262], [-4.842, 9.396, 15.872], [-2.926, 9.976, 22.28], [-4.826, 8.421, 19.625], [-2.925, 11.137, 18.694], [-8.508, 2.666, 14.067], [-5.631, 2.738, 13.897], [-2.925, 2.964, 14.163], [-0.091, 2.74, 13.902], [-8.484, -0.039, 14.071], [-5.51, -0.048, 13.948], [-2.693, 0.059, 13.937], [-0.075, -0.069, 13.891], [-7.04, 4.077, 12.643], [-4.207, 4.101, 12.543], [-1.429, 4.087, 12.528], [-9.877, 4.064, 12.63], [-7.06, 1.341, 12.608], [-4.222, 1.371, 12.62], [-1.423, 1.382, 12.603], [-9.87, 1.339, 12.594], [-5.642, 5.448, 11.122], [-2.821, 5.448, 11.122], [0.0, 5.448, 11.122], [-8.462, 5.448, 11.122], [-5.642, 2.724, 11.122], [-2.821, 2.724, 11.122], [0.0, 2.724, 11.122], [-8.462, 2.724, 11.122], [-4.231, 1.362, 9.748], [-1.41, 1.362, 9.748], [-9.873, 1.362, 9.748], [-7.052, 1.362, 9.748], [-4.231, 4.086, 9.748], [-1.41, 4.086, 9.748], [-9.873, 4.086, 9.748], [-7.052, 4.086, 9.748], [-2.821, 2.724, 8.198], [0.0, 2.724, 8.198], [-8.462, 2.724, 8.198], [-5.642, 2.724, 8.198], [-2.821, 5.448, 8.198], [0.0, 5.448, 8.198], [-8.462, 5.448, 8.198], [-5.642, 5.448, 8.198], [-1.41, 4.086, 7.0], [-9.873, 4.086, 7.0], [-7.052, 4.086, 7.0], [-4.231, 4.086, 7.0], [-1.41, 1.362, 7.0], [-9.873, 1.362, 7.0], [-7.052, 1.362, 7.0], [-4.231, 1.362, 7.0]]}, "structure_after_dft": {"cell_A": [[0.0, 5.448, 0.0], [-11.283, 0.0, 0.0], [0.0, 0.0, 29.28]], "symbols": ["Zr", "Zr", "Se", "Se", "Se", "Se", "Se", "Se", "Zr", "Zr", "Se", "Se", "Se", "Se", "Se", "Se", "Zr", "Zr", "Se", "Se", "Se", "Se", "Se", "Se", "Cr", "Cr", "Cr", "Cr", "Cr", "Cr", "Cr", "Cr", "Cr", "Cr", "Cr", "Cr", "Cr", "Cr", "Cr", "Cr", "Cr", "Cr", "Cr", "Cr", "Cr", "Cr", "Cr", "Cr", "Cr", "Cr", "Cr", "Cr", "Cr", "Cr", "Cr", "Cr", "Cr", "Cr", "Cr", "Cr", "Cr", "Cr", "Cr", "Cr", "Cr", "Cr", "Cr", "Cr", "Cr", "Cr", "Cr", "Cr"], "positions_A": [[-12.118, 5.64, 20.695], [-10.338, 8.297, 17.627], [-14.113, 6.749, 15.952], [-10.255, 6.979, 22.102], [-12.268, 9.461, 15.708], [-10.252, 9.766, 22.114], [-12.151, 8.368, 19.608], [-10.38, 11.084, 18.542], [-8.484, 5.653, 20.561], [-6.51, 8.3, 17.604], [-10.125, 6.762, 15.396], [-6.585, 6.827, 22.188], [-8.445, 9.48, 16.142], [-6.589, 9.916, 22.191], [-8.425, 8.352, 19.495], [-6.486, 11.09, 18.564], [-4.666, 5.642, 20.631], [-2.782, 8.447, 17.773], [-6.802, 6.755, 15.401], [-2.78, 6.831, 22.254], [-4.636, 9.472, 15.698], [-2.785, 9.929, 22.298], [-4.702, 8.37, 19.62], [-2.757, 11.097, 18.733], [-8.459, 2.69, 14.028], [-5.616, 2.744, 13.88], [-2.818, 2.93, 14.159], [-0.027, 2.742, 13.871], [-8.461, -0.008, 14.075], [-5.589, -0.045, 13.862], [-2.826, -0.034, 14.012], [-0.052, -0.049, 13.865], [-7.028, 4.068, 12.595], [-4.195, 4.105, 12.572], [-1.447, 4.106, 12.571], [-9.896, 4.069, 12.595], [-7.066, 1.343, 12.63], [-4.246, 1.378, 12.619], [-1.396, 1.377, 12.619], [-9.858, 1.342, 12.632], [-5.642, 5.448, 11.131], [-2.821, 5.448, 11.131], [0.0, 5.448, 11.131], [-8.462, 5.448, 11.131], [-5.642, 2.724, 11.131], [-2.821, 2.724, 11.131], [0.0, 2.724, 11.131], [-8.462, 2.724, 11.131], [-4.231, 1.362, 9.773], [-1.41, 1.362, 9.773], [-9.873, 1.362, 9.773], [-7.052, 1.362, 9.773], [-4.231, 4.086, 9.773], [-1.41, 4.086, 9.773], [-9.873, 4.086, 9.773], [-7.052, 4.086, 9.773], [-2.821, 2.724, 8.27], [0.0, 2.724, 8.27], [-8.462, 2.724, 8.27], [-5.642, 2.724, 8.27], [-2.821, 5.448, 8.27], [0.0, 5.448, 8.27], [-8.462, 5.448, 8.27], [-5.642, 5.448, 8.27], [-1.41, 4.086, 7.0], [-9.873, 4.086, 7.0], [-7.052, 4.086, 7.0], [-4.231, 4.086, 7.0], [-1.41, 1.362, 7.0], [-9.873, 1.362, 7.0], [-7.052, 1.362, 7.0], [-4.231, 1.362, 7.0]]}}, {"contact_thickness": "7 planes", "contact_strains": [-0.0007, -0.035], "area_A2": 61.47, "weight": 0.5, "values": {"electron_barrier_eV": 0.036, "hole_barrier_eV": 1.188, "work_function_of_slab_underside_eV": 4.212, "vacuum_level_change_on_adding_sheet_eV": 0.847, "rigid_work_of_separation_J_per_m2": 5.187, "spacing_between_outer_planes_A": 1.749}, "largest_force_eV_per_A": 0.039, "structure_from_learned_potential": {"cell_A": [[0.0, 5.448, 0.0], [-11.283, 0.0, 0.0], [0.0, 0.0, 30.738]], "symbols": ["Zr", "Zr", "Se", "Se", "Se", "Se", "Se", "Se", "Zr", "Zr", "Se", "Se", "Se", "Se", "Se", "Se", "Zr", "Zr", "Se", "Se", "Se", "Se", "Se", "Se", "Cr", "Cr", "Cr", "Cr", "Cr", "Cr", "Cr", "Cr", "Cr", "Cr", "Cr", "Cr", "Cr", "Cr", "Cr", "Cr", "Cr", "Cr", "Cr", "Cr", "Cr", "Cr", "Cr", "Cr", "Cr", "Cr", "Cr", "Cr", "Cr", "Cr", "Cr", "Cr", "Cr", "Cr", "Cr", "Cr", "Cr", "Cr", "Cr", "Cr", "Cr", "Cr", "Cr", "Cr", "Cr", "Cr", "Cr", "Cr", "Cr", "Cr", "Cr", "Cr", "Cr", "Cr", "Cr", "Cr"], "positions_A": [[-12.28, 5.694, 22.105], [-10.46, 8.293, 19.061], [-14.19, 6.729, 17.336], [-10.369, 6.882, 23.658], [-12.325, 9.44, 17.176], [-10.362, 9.959, 23.653], [-12.26, 8.424, 21.058], [-10.47, 11.118, 20.005], [-8.528, 5.702, 21.984], [-6.6, 8.259, 19.076], [-10.155, 6.756, 16.837], [-6.682, 6.878, 23.656], [-8.51, 9.471, 17.595], [-6.689, 9.956, 23.647], [-8.537, 8.396, 20.958], [-6.587, 11.103, 20.012], [-4.767, 5.692, 22.104], [-2.884, 8.451, 19.184], [-6.828, 6.747, 16.821], [-2.882, 6.891, 23.707], [-4.762, 9.409, 17.266], [-2.883, 9.967, 23.738], [-4.788, 8.413, 21.06], [-2.879, 11.135, 20.153], [-8.491, 2.662, 15.506], [-5.606, 2.734, 15.336], [-2.884, 2.979, 15.619], [-0.082, 2.736, 15.339], [-8.476, -0.044, 15.514], [-5.53, -0.062, 15.364], [-2.738, 0.067, 15.39], [-0.082, -0.068, 15.334], [-7.042, 4.074, 14.063], [-4.208, 4.096, 13.953], [-1.432, 4.091, 13.947], [-9.879, 4.069, 14.054], [-7.058, 1.342, 14.015], [-4.22, 1.37, 14.048], [-1.424, 1.379, 14.036], [-9.869, 1.342, 14.009], [-5.642, 5.448, 12.577], [-2.821, 5.448, 12.577], [0.0, 5.448, 12.577], [-8.462, 5.448, 12.577], [-5.642, 2.724, 12.577], [-2.821, 2.724, 12.577], [0.0, 2.724, 12.577], [-8.462, 2.724, 12.577], [-4.231, 1.362, 11.14], [-1.41, 1.362, 11.14], [-9.873, 1.362, 11.14], [-7.052, 1.362, 11.14], [-4.231, 4.086, 11.14], [-1.41, 4.086, 11.14], [-9.873, 4.086, 11.14], [-7.052, 4.086, 11.14], [-2.821, 2.724, 9.738], [0.0, 2.724, 9.738], [-8.462, 2.724, 9.738], [-5.642, 2.724, 9.738], [-2.821, 5.448, 9.738], [0.0, 5.448, 9.738], [-8.462, 5.448, 9.738], [-5.642, 5.448, 9.738], [-1.41, 4.086, 8.204], [-9.873, 4.086, 8.204], [-7.052, 4.086, 8.204], [-4.231, 4.086, 8.204], [-1.41, 1.362, 8.204], [-9.873, 1.362, 8.204], [-7.052, 1.362, 8.204], [-4.231, 1.362, 8.204], [0.0, 5.448, 7.0], [-8.462, 5.448, 7.0], [-5.642, 5.448, 7.0], [-2.821, 5.448, 7.0], [0.0, 2.724, 7.0], [-8.462, 2.724, 7.0], [-5.642, 2.724, 7.0], [-2.821, 2.724, 7.0]]}, "structure_after_dft": {"cell_A": [[0.0, 5.448, 0.0], [-11.283, 0.0, 0.0], [0.0, 0.0, 30.738]], "symbols": ["Zr", "Zr", "Se", "Se", "Se", "Se", "Se", "Se", "Zr", "Zr", "Se", "Se", "Se", "Se", "Se", "Se", "Zr", "Zr", "Se", "Se", "Se", "Se", "Se", "Se", "Cr", "Cr", "Cr", "Cr", "Cr", "Cr", "Cr", "Cr", "Cr", "Cr", "Cr", "Cr", "Cr", "Cr", "Cr", "Cr", "Cr", "Cr", "Cr", "Cr", "Cr", "Cr", "Cr", "Cr", "Cr", "Cr", "Cr", "Cr", "Cr", "Cr", "Cr", "Cr", "Cr", "Cr", "Cr", "Cr", "Cr", "Cr", "Cr", "Cr", "Cr", "Cr", "Cr", "Cr", "Cr", "Cr", "Cr", "Cr", "Cr", "Cr", "Cr", "Cr", "Cr", "Cr", "Cr", "Cr"], "positions_A": [[-12.144, 5.636, 22.125], [-10.355, 8.295, 19.064], [-14.11, 6.75, 17.363], [-10.29, 6.979, 23.539], [-12.264, 9.46, 17.155], [-10.285, 9.758, 23.547], [-12.176, 8.364, 21.037], [-10.402, 11.082, 19.975], [-8.514, 5.65, 22.006], [-6.546, 8.293, 19.058], [-10.124, 6.768, 16.822], [-6.61, 6.827, 23.624], [-8.456, 9.479, 17.572], [-6.613, 9.913, 23.631], [-8.454, 8.349, 20.946], [-6.52, 11.085, 20.003], [-4.693, 5.638, 22.065], [-2.806, 8.44, 19.2], [-6.8, 6.764, 16.828], [-2.808, 6.828, 23.684], [-4.662, 9.464, 17.158], [-2.811, 9.925, 23.728], [-4.722, 8.365, 21.056], [-2.787, 11.093, 20.157], [-8.46, 2.685, 15.456], [-5.611, 2.753, 15.315], [-2.822, 2.953, 15.582], [-0.033, 2.752, 15.31], [-8.46, -0.004, 15.504], [-5.589, -0.061, 15.308], [-2.819, -0.034, 15.424], [-0.05, -0.064, 15.308], [-7.03, 4.07, 14.0], [-4.194, 4.107, 13.961], [-1.447, 4.107, 13.96], [-9.894, 4.07, 13.999], [-7.064, 1.344, 14.028], [-4.242, 1.379, 14.02], [-1.4, 1.379, 14.019], [-9.859, 1.343, 14.03], [-5.642, 5.448, 12.571], [-2.821, 5.448, 12.571], [0.0, 5.448, 12.571], [-8.462, 5.448, 12.571], [-5.642, 2.724, 12.571], [-2.821, 2.724, 12.571], [0.0, 2.724, 12.571], [-8.462, 2.724, 12.571], [-4.231, 1.362, 11.153], [-1.41, 1.362, 11.153], [-9.873, 1.362, 11.153], [-7.052, 1.362, 11.153], [-4.231, 4.086, 11.153], [-1.41, 4.086, 11.153], [-9.873, 4.086, 11.153], [-7.052, 4.086, 11.153], [-2.821, 2.724, 9.743], [0.0, 2.724, 9.743], [-8.462, 2.724, 9.743], [-5.642, 2.724, 9.743], [-2.821, 5.448, 9.743], [0.0, 5.448, 9.743], [-8.462, 5.448, 9.743], [-5.642, 5.448, 9.743], [-1.41, 4.086, 8.269], [-9.873, 4.086, 8.269], [-7.052, 4.086, 8.269], [-4.231, 4.086, 8.269], [-1.41, 1.362, 8.269], [-9.873, 1.362, 8.269], [-7.052, 1.362, 8.269], [-4.231, 1.362, 8.269], [0.0, 5.448, 6.985], [-8.462, 5.448, 6.985], [-5.642, 5.448, 6.985], [-2.821, 5.448, 6.985], [0.0, 2.724, 6.985], [-8.462, 2.724, 6.985], [-5.642, 2.724, 6.985], [-2.821, 2.724, 6.985]]}}], "notes_on_the_results": {"notes": ["in the first cell, the atoms of the sheet's lowest plane lie from 1.43 to 2.17 Å over the contact's top plane, and the barriers are means over places that differ by up to 0.03 eV", "in the second cell, the atoms of the sheet's lowest plane lie from 1.42 to 2.17 Å over the contact's top plane, and the barriers are means over places that differ by up to 0.03 eV", "in the slab's own method the sheet's conduction edge lies at −0.22 eV from the Fermi level, so with 0.1 eV of smearing electrons enter that band and hold the Fermi level there; the electron barrier uses HSE06's edge with its spin–orbit shift, which lies at +0.26 eV from that one", "a bond in the sheet has changed by over 10%, so the barriers only say where the free sheet's edges would lie"]}, "run_times": ["starting structure from the learned potential PET-MAD, 2 runs (72 to 80 atoms): 104 to 174 s each on 16 vCPUs (AMD EPYC).", "r²SCAN+rVV10 relaxation in our DFT code, 2 runs (72 to 80 atoms): 2,596 to 3,987 s each on 16 vCPUs (AMD EPYC, Intel Xeon).", "r²SCAN+rVV10 single point in our DFT code, 2 runs (72 to 80 atoms): 121 to 124 s each on 60 vCPUs (AMD EPYC, Intel Xeon).", "r²SCAN+rVV10 single points on the whole and its two parts in our DFT code, 2 runs (72 to 80 atoms): 199 to 294 s each on 16 vCPUs (AMD EPYC)."]}